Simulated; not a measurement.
{"fragment": "MoO2I2", "formula": "MoO2I2", "covered_by": "B*, 18 in the cell, or 16.2 a nm²", "face": "Mo(321)", "about": "Part of a network of reactions for the thermal atomic layer deposition of Mo on itself. The slab was cut from the crystal at rev-vdW-DF2's lattice (a = 3.149 Å), and is 8.2 Å thick, with its lowest 45% of atoms held. It has narrow (110) terraces, between close-packed steps. In rev-vdW-DF2's tests of this slab with Cl, CO and an adatom, a finer k-mesh than the energies' moved an energy of adsorption by up to 0.02 eV (0.9%), a wider cell (where the site was the same) by 0.010 eV (0.5%), and more held layers by 0.007 eV (0.4%), where the percentages are of those energies' mean size.", "method": "Plane-wave PAW DFT in our DFT code. rev-vdW-DF2 made the structures and vibrations, from starts that learned potentials proposed, and r²SCAN+rVV10, optB88-vdW and RPBE are single points on those structures. optB88-vdW is close kin to rev-vdW-DF2, so their agreement shows little. RPBE has no dispersion, so it binds large fragments too weakly, to the slab and to each other. A star marks what is adsorbed. Energies are electronic, with no zero-point energy unless they say so. PET-MAD ran with D3 dispersion. The slab is Mo66, with its lowest 30 atoms held, in a cell of 1.11 nm² by 27.5 Å, with a dipole correction. Its k-mesh is 2×2 shifted for structures and 3×3 for energies, which are extrapolated from a Gaussian smearing of 0.2 eV. Each energy had a search for lower electronic states. rev-vdW-DF2's also tested for a magnet, and the other methods have spin only where it found one. In a bond or a structure the slab's atoms are marked (s) and the layer's (l), and z is from the slab's highest atom under the layer alone. Atoms count as bonded within 1.22 times the sum of their covalent radii plus 0.1 Å, and hollows of different stacking aren't told apart. Wavenumbers are with the slab held still, so by the reduced mass the stretch of a bond to one of its atoms is too low, by up to about half where that atom is much the lighter. The layer is held still too, so the stretch of a heavy atom's bond to one of its light atoms can be several times too low. The layer serves as the surface. Its atoms stay near their places in the lowest arrangement found in which all touch the slab, and none of the slab's moves by over about 1.8 Å. Each energy is taken against that layer alone. Whatever the equation names is added to the whole layer. Whether such a layer would form, or last at a process's temperature, isn't tested here.", "the_layer_alone_in_rev-vdW-DF2": {"copies_by_their_bonds": {"B to 3 Mo": 10, "B to 4 Mo": 6, "B to 5 Mo": 2}, "contacts_of_bonding_length_between_copies": {"B–B": 26}, "it_rebuilds_the_face": "It moves atoms of the slab by up to about 1.2 Å."}, "known_errors": ["Against 9 binding energies of H, O and small molecules on Ru, Rh and Ir, derived from measurements, the mean absolute error was 0.33 eV (29% of the mean size) in rev-vdW-DF2, 0.49 (43%) in r²SCAN+rVV10, 0.33 (29%) in optB88-vdW and 0.29 (25%) in RPBE. In rev-vdW-DF2, all of them were too strong. RPBE's error is mostly that of NH₃ and two alkanes, which it binds too weakly or not at all. In rev-vdW-DF2, 7 differences between them of over 0.2 eV (0.61 on average) were 25% off, and 100% had the right sign. So rev-vdW-DF2 missed our pass mark (0.2 eV and 25%, with differences under 50% off and 85% right in sign). Trends between faces are barely tested. No measured case had a halogen, a precursor or a large ligand, or was on Mo or a compound.", "In all 26 whole reactions that were checked against tabulated enthalpies (of metal halides, carbonyls and RuO₄), all four methods put the way from the gaseous precursor to the film too far uphill, by a mean 1.6 to 1.9 eV a molecule (47% to 57% of the mean size). Their spread doesn't show this error, and how it's shared among the steps is unknown.", "That check is of clean faces. Among spectators only two values were checked, water's binding among O on Ru and CO's barrier to burning among O on Rh (with 0.44 of a layer, against the measured 0.5), and the mean absolute error was 0.18 eV (20% of the mean size) in rev-vdW-DF2, 0.33 (37%) in r²SCAN+rVV10, 0.18 (21%) in optB88-vdW and 0.27 (30%) in RPBE. These are too few for a pass.", "A lower arrangement may exist. A fragment that is no step's reactant has seldom had such a start.", "Of 161 random states and tops on covered faces, a search twice as long from another seed found one lower by over 0.1 eV for 29 (18%), by 1.12 eV at most, and only a higher one for 25. It found one for 1 of the 2 that had none.", "In 14 random cases with no spin in the narrower cells, VASP's r²SCAN+rVV10 gave the saddles' heights over their two ends within 0.008 eV of this program's on average (1.0% of their mean size), and 0.04 eV at worst."], "search": "The learned potential PET-MAD relaxed 112 starts, and then 96 changes to the lowest. The starts brought the free molecule down onto the layer, and as that could bond its centre to the surface, 72 more were docked. Another learned potential relaxed the lowest again, with more starts. DFT relaxed 5 of the proposed structures.", "reaction": "MoO2I2(g) → MoO2I2*", "its_energy_eV": {"covered": {"rev-vdW-DF2": -3.73, "r²SCAN+rVV10": -3.91, "optB88-vdW": -3.63, "RPBE": -1.51, "range": "2.40 eV, 75% of their mean size (0.28 eV without RPBE)", "signs": "agree"}, "clean": {"rev-vdW-DF2": -7.06, "r²SCAN+rVV10": -7.81, "optB88-vdW": -6.9, "RPBE": -4.81}}, "rise_from_the_clean_face_eV": {"rev-vdW-DF2": 3.34, "r²SCAN+rVV10": 3.91, "optB88-vdW": 3.26, "RPBE": 3.3, "range": "0.65 eV, 19% of their mean size (0.65 eV without RPBE)", "signs": "agree"}, "in_rev-vdW-DF2": {"bonded": "Mo to 4 B and 3 Mo; I to 2 Mo; O to 3 Mo; O to 1 B", "bonded_on_the_clean_face": "Mo to 6 Mo; I to 1 Mo; I to 3 Mo; O to 3 Mo; O to 2 Mo", "bonds_to_the_slab_Å": {"Mo1–B(l)": [2.14, 2.42, 2.63, 2.81], "Mo1–Mo(s)": [2.64, 2.69, 3.15], "I2–Mo(s)": [2.91, 2.96], "O4–Mo(s)": [2.0, 2.12, 2.17], "O5–B(l)": [1.41]}, "own_bonds_Å": {"Mo1–I2": 3.01, "Mo1–I3": 2.71, "Mo1–O4": 2.13, "Mo1–O5": 1.91}, "bader_charge_e": -1.68, "bader_charges_e": {"Mo1": 1.27, "I2": -0.25, "I3": -0.34, "O4": -1.1, "O5": -1.26}, "work_function_eV": {"the_layer_alone": 5.0, "with_it": 5.47}, "structure_Å": "Mo1 0.00 0.00 1.21; I2 2.37 1.37 2.45; I3 -1.67 0.49 3.30; O4 -0.56 1.96 0.58; O5 0.66 -1.70 1.80; Mo(s) -1.75 1.32 -1.06; Mo(s) 0.11 -0.70 -1.33; Mo(s) 1.40 1.71 -0.32; B(l) -1.85 -0.48 0.25; B(l) -1.37 -2.07 -0.10; B(l) 2.07 -0.42 -0.36; B(l) 0.34 -2.31 0.57; Mo(s) 3.91 0.68 0.08; Mo(s) -0.58 3.72 -0.38"}, "doubts": ["Some of these results are doubtful; see the notes after them."], "notes_on_the_results": {"doubts": ["On PET-MAD 17 of 112 starts of MoO2I2* broke up, so it may split as it lands. Its state is only the lowest that stayed whole.", "On PET-MAD 84 of 112 starts of MoO2I2* on the clean face broke up, so it may split as it lands. Its state is only the lowest that stayed whole."]}, "run_times": ["a search for a fragment's layers with the learned potential PET-MAD (92 atoms): 2,033 s on 16 vCPUs (AMD EPYC).", "anneals by molecular dynamics, and relaxations with a learned potential, and not DFT (84 atoms): 122 s on one shared H100.", "relaxations with a learned potential, and not DFT, 2 runs (84 to 89 atoms): 2 to 27 s each on one shared H100.", "rev-vdW-DF2 relaxation of a slab in our DFT code, 10 runs (84 to 89 atoms): 94 to 333 s each on 16 vCPUs (AMD EPYC, Intel Xeon).", "rev-vdW-DF2 single point on a slab in our DFT code, with a search for lower electronic states, 4 runs (84 to 89 atoms): 67 to 1,160 s each on 16 vCPUs (Intel Xeon).", "a search for a fragment's poses with the learned potential PET-MAD (89 atoms): 1,177 s on 16 vCPUs (AMD EPYC).", "r²SCAN+rVV10 single point on a slab in our DFT code, with a search for lower electronic states, 2 runs (84 to 89 atoms): 182 to 250 s each on 16 vCPUs (AMD EPYC).", "optB88-vdW single point on a slab in our DFT code, with a search for lower electronic states, 2 runs (84 to 89 atoms): 70 to 102 s each on 16 vCPUs (AMD EPYC).", "RPBE single point on a slab in our DFT code, with a search for lower electronic states, 2 runs (84 to 89 atoms): 52 to 118 s each on 16 vCPUs (AMD EPYC, Intel Xeon).", "rev-vdW-DF2 force constants of an adsorbate by finite differences in our DFT code (89 atoms): 576 s on 16 vCPUs (AMD EPYC)."]}